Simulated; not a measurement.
{"formula": "CrSO4·3H2O", "space_group": "Cc", "property": "orbital make-up of the electronic states", "method": {"name": "r²SCAN+U (U = 1 eV on Cr), with Löwdin's projections of the states", "program": "our DFT code", "known_error": "In our tests on eleven compounds of Cr to Ni, VASP's U, which acts on other orbitals than our DFT code's, gave the d states 1 to 9 points more of the valence edge, in one made the lowest empty state another band's, and moved the d states' centre up by up to 0.4 eV and the anion's p down by up to 0.6 in the five where those were compared, while another choice of orbitals often changes a share by 10 to 60% of itself."}, "notes": ["Our DFT code projects the states on free atoms' orbitals, made orthogonal by Löwdin's method, and our own script averages over energy, so counts and shares are approximate.", "A shell's centre is the mean energy of the middle 80% of its filled states, over all its element's atoms, and its marks are the means around their 10% and 90% points. Its count includes its share of the bonds, so a formally empty shell has one too.", "Energies are from the valence-band top, and states are counted down to −12 eV. A shell may have gaps between its marks, so its centre is a mean and needn't be a level. Weight in a distant band can pull a mark far out, and the centre too.", "The U lowers the filled states of the shell that it acts on and raises the empty ones, so these figures depend on its size.", "The shares of the highest filled and the lowest empty state are means over any states that are degenerate with them. Those within 0.3 eV can differ, since a flatter band nearby can outweigh that state.", "The rest of the states lies in shells that aren't named, such as most elements' outer s, or in no orbital, as between the atoms. Most metals' empty p shells aren't projected on, so their neighbours' counts and shares take in part of that weight.", "The remaining notes are on the crystal's structure and ground state.", "In our tests on oxides, the gap in r²SCAN with a U missed measured ones by 0.5 eV on average, and was about as often too wide as too narrow.", "r²SCAN+U can choose the wrong magnetic order, or give one to a crystal that really has none."], "caution": "Some of these results are doubtful; see the notes after them.", "structure": {"cell": {"a": 5.629, "b": 13.27, "c": 7.485, "beta": 95.21}, "sites": [["Cr", "4a", 0, 0.134, 0], ["H", "4a", 0.0501, 0.3348, 0.5351], ["H", "4a", 0.0862, 0.105, 0.3567], ["H", "4a", 0.1855, 0.3092, 0.7252], ["H", "4a", 0.2341, 0.1977, 0.2927], ["H", "4a", 0.3654, 0.0811, 0.7925], ["H", "4a", 0.3894, 0.0252, 0.9795], ["S", "4a", 0.2386, 0.3832, 0.0808], ["O", "4a", 0.021, 0.4406, 0.1118], ["O", "4a", 0.1684, 0.1321, 0.2563], ["O", "4a", 0.1829, 0.3006, 0.9518], ["O", "4a", 0.1996, 0.309, 0.5949], ["O", "4a", 0.3207, 0.0859, 0.9166], ["O", "4a", 0.3313, 0.3351, 0.2544], ["O", "4a", 0.4207, 0.4507, 0.0158]], "relaxed_in": "r²SCAN+U (U = 1 eV on Cr)", "starting_structure": "a calculated one from the Materials Project"}, "values": {"filled_shells": {"Cr 3d": {"electrons_per_atom": 4.4, "centre_eV": -1.6, "lower_mark_eV": -6.1, "upper_mark_eV": 0.0}, "H 1s": {"electrons_per_atom": 0.4, "centre_eV": -9.73, "lower_mark_eV": -10.9, "upper_mark_eV": -7.0}, "S 3p": {"electrons_per_atom": 1.2, "centre_eV": -8.53, "lower_mark_eV": -9.8, "upper_mark_eV": -6.1}, "O 2p": {"electrons_per_atom": 5.0, "centre_eV": -5.98, "lower_mark_eV": -10.0, "upper_mark_eV": -3.1}}, "shares_within_0.3_eV_of_the_valence_band_top_percent": {"Cr 3d": 79, "O 2p": 13, "S 3p": 1, "the rest": 8}, "shares_within_0.3_eV_of_the_conduction_band_bottom_percent": {"Cr 3d": 77, "O 2p": 13, "H 1s": 1, "S 3p": 1, "the rest": 10}, "shares_of_the_highest_filled_state_percent": {"Cr 3d": 78, "O 2p": 13, "S 3p": 1, "the rest": 8}, "shares_of_the_lowest_empty_state_percent": {"Cr 3d": 77, "O 2p": 11, "S 3p": 1, "H 1s": 1, "the rest": 11}}, "ground_state": {"method": "r²SCAN+U", "program": "our DFT code", "energy_above_hull_meV_per_atom": 62, "magnetic_order": "antiferromagnetic"}, "notes_on_the_results": {"notes": ["What a shell has below the lowest energy that is counted, as in the 2s bands of N, O and F, is left out, so its count can be short. That limit may run through a band here, so the marks and centres of H 1s may depend on it.", "The remaining notes are on the crystal's structure and ground state.", "The electrons with a U may settle in several states, and this is the lowest that a search found in this cell."]}, "run_times": {"this_property": ["Our DFT code, r²SCAN+U single point with density of states (60 atoms, 60 k-points, 400-point k-mesh for the density of states, spin-polarised): 7.8 min on 16 vCPUs (AMD EPYC)."]}}